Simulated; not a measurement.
{"formula": "SrCu11", "space_group": "I4_1/amd", "property": "relaxed structure and formation energy", "method": {"name": "r²SCAN", "program": "dft", "known_error": "On alloys and other crystals with few anions or none in our tests, it missed measured formation enthalpies by 0.05 eV per atom and volumes by 1.5% on average. Its competing phases and elements may have used any of our builds. Put on one zero, their energies agreed within 0.13 meV per atom in nine of ten, but about one magnetic run in fifty ended in another state."}, "notes": ["A learned potential took the relaxation's first steps, and DFT finished it. No distortion of lower symmetry was looked for, except any that an order of spins or orbitals brings, so the crystal may be unstable against one.", "The hull is built from a list of measured and predicted phases of these elements, in the same method. Most of those were relaxed by a learned potential and then loosely by DFT, which in a few left the potential's cell as it was.", "In our tests the cohesive energies of 22 transition metals missed by 0.4 eV per atom on average, and a compound carries its elements' errors in proportion.", "The states at the Fermi level are averaged over about 0.1 eV.", "A label such as Cu1 counts that element's sites, in the structure's order.", "The formation energy is relative to fcc Sr (ferromagnetic in r²SCAN, unlike the real metal; the moments lower that metal by about 8 meV per Sr atom) and fcc Cu.", "Our list of phases has no other structure of this formula, so none was compared."], "values": {"formation_energy_eV_per_atom": -0.011, "energy_above_hull_meV_per_atom": 22, "cohesive_energy_eV_per_atom": 3.73, "band_gap_eV": 0.0, "states_at_fermi_level_per_eV_per_atom": 0.31, "unenhanced_sommerfeld_coefficient_mJ_per_K2_per_mol_of_atoms": 0.74, "density_g_per_cm3": 7.97, "volume_Å3_per_atom": 13.66, "magnetic_order": "none", "dimensions_of_bonding": 3, "is_polar": false, "nearest_neighbours_Å": {"Cu–Cu": 2.43, "Sr–Cu": 3.17}, "neighbours": {"Sr": "22 Cu at 3.17 to 3.50 Å", "Cu1": "12 Cu (4 at 2.64 and 8 at 2.71 Å) and 2 Sr at 3.25 Å", "Cu2": "10 Cu (4 at 2.43, 4 at 2.46 and 2 at 2.64 Å) and 2 Sr at 3.50 Å", "Cu3": "10 Cu at 2.43 to 2.71 Å and 2 Sr at 3.17 and 3.23 Å"}, "lowest_mixture_of_other_formulas": [{"formula": "SrCu13", "space_group": "Fm-3c", "share_of_atoms": 0.933, "formation_energy_eV_per_atom": -0.031, "structure_is_by_analogy": true}, {"formula": "SrCu3", "space_group": "R-3m", "share_of_atoms": 0.067, "formation_energy_eV_per_atom": -0.062, "structure_is_from": "OQMD"}], "energy_above_that_mixture_meV_per_atom": 22}, "structure": {"origin_choice": 2, "cell": {"a": 10.04, "c": 6.505}, "sites": [["Sr", "4a", 0, 0.75, 0.125], ["Cu", "4b", 0, 0.25, 0.375], ["Cu", "8d", 0, 0, 0.5], ["Cu", "32i", 0.1249, 0.0433, 0.1879]], "relaxed_in": "r²SCAN", "before_relaxation": {"source": "a calculated one from the Alexandria database", "space_group": "I4_1/amd", "origin_choice": 2, "cell": {"a": 10.135, "c": 6.627}, "sites": [["Sr", "4a", 0, 0.75, 0.125], ["Cu", "4b", 0, 0.25, 0.375], ["Cu", "8d", 0, 0, 0.5], ["Cu", "32i", 0.1244, 0.0432, 0.1875]]}}, "notes_on_the_results": {"notes": ["The relaxed crystal is itself among the listed phases, one from Alexandria.", "No lower state came from starting with parallel spins."]}, "run_times": {"relaxation_and_ground_state": ["The learned potential PET-MAD, first guess at the structure, which DFT may not use (24 atoms): 13 s on 4 vCPUs (Intel Xeon).", "r²SCAN single point, 3 runs (24 atoms): from 18 s (96 k-points, spin-polarised, light settings) to 43 s (32 k-points, spin-polarised) on 4 vCPUs, summing to 80 s.", "r²SCAN single point, 2 runs (24 atoms): 16 s (320 k-points) and 17 s (96 k-points, spin-polarised, light settings) on 16 vCPUs.", "r²SCAN relaxation, 2 runs (24 atoms, 4 steps): 51 s (320 k-points) and 55 s (160 k-points) on 4 vCPUs.", "r²SCAN single point with band energies (24 atoms, 160 k-points, bands at 81 k-points): 39 s on 4 vCPUs (AMD EPYC 9R05).", "Together these used 25 vCPU-minutes."]}}